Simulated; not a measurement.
{"formula": "Ti5Ir4Cu", "space_group": "P4/mmm", "property": "plasma frequency and Fermi velocity", "method": {"name": "r²SCAN", "program": "The DFT code and BoltzTraP2 26.3.1", "known_error": "In our tests on 28 metals, its plasma frequencies missed the measured ones by 13% in the median and were mostly too high, most of all in the magnets Fe and FeSn, at 1.7 and 2.6 times the measured."}, "notes": ["BoltzTraP2 interpolated the bands from 840 irreducible k-points. The sums over the Fermi surface are at 300 K, without spin–orbit coupling. The plasma frequency is Drude's, unscreened. All electrons are taken to have one mean free path λ, which isn't calculated. Correlations that make electrons heavier are left out."], "caution": "The crystal's structure or ground state is in some doubt; see the notes after the results.", "structure": {"cell": {"a": 3.136, "c": 15.041}, "sites": [["Ti", "1a", 0, 0, 0], ["Ti", "2g", 0, 0, 0.2006], ["Ti", "2g", 0, 0, 0.4023], ["Ir", "2h", 0.5, 0.5, 0.0991], ["Ir", "2h", 0.5, 0.5, 0.2996], ["Cu", "1d", 0.5, 0.5, 0.5]], "relaxed_in": "r²SCAN", "starting_structure": "a calculated one from the Alexandria database"}, "values": {"plasma_frequency_eV": 4.59, "rms_fermi_velocity_1e5_m_per_s": 3.45, "resistivity_times_mean_free_path_1e-16_ohm_m2": 8.63, "lowest_plasma_frequency_eV": 2.06, "highest_plasma_frequency_eV": 5.43, "resistivity_times_mean_free_path_along_best_axis_1e-16_ohm_m2": 6.25, "resistivity_times_mean_free_path_along_worst_axis_1e-16_ohm_m2": 35.9}, "ground_state": {"method": "r²SCAN", "program": "dft", "energy_above_hull_meV_per_atom": 88, "magnetic_order": "none"}, "notes_on_the_results": {"notes": ["The plasma frequency is 5.43 eV in the ab plane and 2.06 along c, with a root mean square of 4.59. On their own k-mesh, these sums have 1.00 states per eV and atom at the Fermi level.", "The resistivity times λ is 6.25 × 10⁻¹⁶ Ω m² in the ab plane and 35.9 along c, with a harmonic mean of 8.63.", "The remaining notes are on the crystal's structure and ground state.", "Started from a learned potential's guess instead, DFT relaxes the crystal into another form, with space group P4/mmm and 14.77 Å³ per atom, which is 45 meV per atom lower, and which the energy above the hull doesn't count."]}, "run_times": {"this_property": ["r²SCAN single point with band energies (10 atoms, 324 k-points, bands at 63 k-points): 18 s on 4 vCPUs (Intel Xeon).", "r²SCAN single point with band energies, 6 runs (10 atoms, 324 k-points): from 6 s (bands at 144 k-points) to 24 s (bands at 840 k-points) on 16 vCPUs, summing to 89 s.", "BoltzTraP2, band interpolation and Boltzmann transport, 4 runs (10 atoms, 10 bands): from 5 s (63 irreducible k-points) to 9 s (840 irreducible k-points) on 4 vCPUs (Intel Xeon), summing to 30 s.", "Together these used 27 vCPU-minutes."]}}